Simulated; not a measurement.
{"formula": "HfZrIn2", "space_group": "P4/mmm", "property": "electric field gradients and quadrupole couplings", "method": {"name": "r²SCAN", "program": "dft", "known_error": "In our tests on 74 crystals, 83 quadrupole couplings of various elements lay typically 10% from the measured ones, and within 25% four times in five, though small ones can be far off."}, "notes": ["The gradients are for atoms at rest. Vzz is the tensor's principal value of largest size. A coupling is the size of eQVzz/h, for the isotope's tabulated quadrupole moment Q (Stone, IAEA, INDC(NDS)-0833, 2021).", "Spin–orbit coupling is left out, which can move the gradients at and beside Hf and In. In our tests it moved some heavy elements' by next to nothing, and Bi's in Bi₂Se₃ by over half."], "caution": "Some of these results are doubtful; see the notes after them.", "values": {"sites": {"Hf": {"Vzz_1e21_V_per_m2": 14.5, "asymmetry": 0.0, "isotope": "177Hf", "quadrupole_coupling_size_MHz": 1181, "highest_NQR_line_MHz": 253}, "Zr": {"Vzz_1e21_V_per_m2": 5.61, "asymmetry": 0.0, "isotope": "91Zr", "quadrupole_coupling_size_MHz": 23.9, "highest_NQR_line_MHz": 7.17}, "In": {"Vzz_1e21_V_per_m2": -14.4, "asymmetry": 0.01, "Vzz_axis": "along c", "isotope": "115In", "quadrupole_coupling_size_MHz": 268, "highest_NQR_line_MHz": 44.7}}}, "structure": {"cell": {"a": 4.414, "c": 4.441}, "sites": [["Hf", "1a", 0, 0, 0], ["Zr", "1c", 0.5, 0.5, 0], ["In", "2e", 0, 0.5, 0.5]], "relaxed_in": "r²SCAN", "starting_structure": "a calculated one from the Alexandria database"}, "ground_state": {"method": "r²SCAN", "program": "dft", "energy_above_hull_meV_per_atom": 1, "magnetic_order": "none"}, "notes_on_the_results": {"notes": ["By Löwdin's projections, In's p orbital along the axis of Vzz holds 0.96 electrons, and the two across it 0.72 each on average. These counts move charge from anions to cations, so they compare only between sites with like neighbours, and to about 0.03 electron. In our tests such counts followed large changes of a gradient, but not always those of about 10%.", "At Hf and Zr, a coarser mesh of k-points may change the gradient by up to a quarter, or by 0.04 × 10²¹ V/m² where it is small."]}, "run_times": {"this_property": ["r²SCAN single point with electric field gradients (4 atoms, 11,492 k-points): 22 s on 16 vCPUs (AMD EPYC).", "r²SCAN single point with electric field gradients (4 atoms, 4,394 k-points): 29 s on 4 vCPUs (AMD EPYC).", "r²SCAN single point (4 atoms, 2,420 k-points): 28 s on 4 vCPUs (AMD EPYC).", "Together these used 9.7 vCPU-minutes."]}}